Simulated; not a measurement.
{"formula": "Ba4La4Cu4O9(BO3)3", "space_group": "Pmm2", "property": "electric field gradients and quadrupole couplings", "method": {"name": "r²SCAN+U (U = 3 eV on Cu)", "program": "dft", "known_error": "In our tests on 74 crystals, none a known magnet or with a U, 83 quadrupole couplings lay typically 10% from the measured ones, but small ones can be far off, and in four salts with nearly degenerate d orbitals Fe's Mössbauer splittings were mostly 1.6 to 3 times too large."}, "notes": ["The gradients are those of the magnetic state, whose order, uneven filling of the orbitals or slight distortion can give a site a gradient or an asymmetry that the structure's symmetry forbids. An NQR line leaves out the hyperfine field of that order, which would split it.", "The remaining notes are on the crystal's structure and ground state.", "r²SCAN+U can choose the wrong magnetic order, or give one to a crystal that really has none."], "caution": "Some of these results are doubtful; see the notes after them.", "structure": {"cell": {"a": 7.759, "b": 8.071, "c": 7.591}, "sites": [["Ba", "4i", 0.2585, 0.2548, 0], ["La", "4i", 0.2474, 0.2347, 0.4814], ["Cu", "1a", 0, 0, 0.2457], ["Cu", "1b", 0, 0.5, 0.2863], ["Cu", "1c", 0.5, 0, 0.2574], ["Cu", "1d", 0.5, 0.5, 0.257], ["B", "1a", 0, 0, 0.7671], ["B", "1b", 0, 0.5, 0.7665], ["B", "1c", 0.5, 0, 0.7611], ["O", "1a", 0, 0, 0.9482], ["O", "1b", 0, 0.5, 0.9487], ["O", "1c", 0.5, 0, 0.943], ["O", "1d", 0.5, 0.5, 0.9747], ["O", "2e", 0.155, 0, 0.6772], ["O", "2e", 0.2509, 0, 0.283], ["O", "2f", 0.2484, 0.5, 0.3383], ["O", "2g", 0, 0.2497, 0.2789], ["O", "2g", 0, 0.3495, 0.6791], ["O", "2h", 0.5, 0.152, 0.6739], ["O", "2h", 0.5, 0.2504, 0.2833]], "relaxed_in": "r²SCAN+U (U = 3 eV on Cu)", "starting_structure": "a calculated one from the Alexandria database"}, "values": {"sites": null}, "ground_state": {"method": "r²SCAN+U", "program": "dft", "energy_above_hull_meV_per_atom": 79, "magnetic_order": "ferrimagnetic", "kind_of_order_is_decided_in_this_method": false}, "notes_on_the_results": {"notes": ["The gradients are for atoms at rest. Vzz is the tensor's principal value of largest size, in 10²¹ V/m², and η its asymmetry. C_Q is the size of eQVzz/h, for ⁶³Cu, which has spin 3/2 and Q = −220 mb (Stone, IAEA, INDC(NDS)-0833, 2021). A site's number counts its element's sites in the structure's order. None is given as a value, since a gradient at Cu didn't settle.", "The gradient at Cu1 didn't settle, since its Vzz of about −3.55 changes by 1.11 on a coarser mesh of k-points.", "At Cu2, Vzz = −4.81 along c and η = 0.76, so ⁶³Cu has C_Q = 25.6 MHz and its NQR line at 14.0 MHz. A coarser mesh of k-points changes it by 20%.", "The gradient at Cu3 didn't settle, since its Vzz of about +1.85 changes by 1.06 on a coarser mesh of k-points.", "At Cu4, Vzz = +12.5 along b (towards a neighbouring O) and η = 0.95, so ⁶³Cu has C_Q = 66.5 MHz and its NQR line at 38.0 MHz. A coarser mesh of k-points changes it by 9%.", "By Löwdin's projections, Cu2's d orbitals hold 9.45 electrons, and dxy + dx²−y² − (dxz + dyz)/2 − dz² is −0.44, with z along the axis of Vzz; Cu4's d orbitals hold 9.43 electrons, and dxy + dx²−y² − (dxz + dyz)/2 − dz² is +0.37, with z along the axis of Vzz. These counts move charge from anions to cations, so they compare only between sites with like neighbours, and to about 0.03 electron. A positive imbalance makes Vzz more positive, but uneven p orbitals, which aren't counted, often outweigh it.", "Vzz at other sites: Ba +11.9, La +18.9, B1 +2.68, B2 +2.66, B3 +2.69, O1 −6.66, O2 −6.89, O3 −6.10, O4 +4.95, O5 −4.85 (with η = 0.83, so of unsure sign), O6 +7.97, O7 +7.51, O8 +8.42, O9 −6.62, O10 +5.05, O11 +8.41.", "At another element's site that isn't called unsure, a coarser mesh of k-points may change the gradient by up to a quarter, or by 0.04 × 10²¹ V/m² where it is small.", "The remaining notes are on the crystal's structure and ground state.", "The magnetic order is undecided, since the lowest states are too close to rank with confidence.", "Against the structure on which the magnetic orders were first compared, the lowest one's relaxation shifts atoms by up to 0.07 Å.", "The electrons with a U may settle in several states, and this is the lowest that a search found in this cell.", "The crystal comes out as a metal with its U, which suits insulators: a U favours moments, and an order of charges or orbitals that would open a gap can be missed."]}, "run_times": {"this_property": ["r²SCAN+U single point with electric field gradients, 2 runs (33 atoms, spin-polarised): 2.8 min (108 k-points) and 2.9 min (240 k-points) on 16 vCPUs (AMD EPYC).", "r²SCAN+U single point (33 atoms, 200 k-points, spin-polarised): 3.9 min on 16 vCPUs (AMD EPYC).", "Together these used 2.6 vCPU-hours."]}}